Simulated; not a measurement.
{"material": "amorphous SiO₂/largely crystalline HfO₂ with an oxide layer of 75% Sr and 25% Sc", "family": "dipole layers between amorphous silica and largely crystalline hafnia", "design": {"dopant": "Sc", "codopant": "Sr", "share": 75}, "added_cations_1e14_per_cm2": {"Sc": 1.81, "Sr": 5.44}, "method": "Learned potentials made this structure. NEP89 quenched the two films, and PET-MAD relaxed them, and then, with every mass set to 25 u, melted the middle of the stack at 5000 K, held it at 3200 K for 4.5 ps, cooled it to 1400 K in 9 ps and then to 100 K, and relaxed it. r²SCAN at 500 eV (PAW, Γ point, dipole correction) then relaxed it for up to 12 steps, towards 0.12 eV/Å. Atoms tagged 0 stayed where the potentials put them, and those tagged 2 moved as one body. The undoped stacks' and crystalline oxides' values were calculated beforehand in the DFT code, with the same PAW files. A threshold shift is the vacuum step of a blank, which is the same stack with a layer of HfO₂, less this stack's.", "check_against_measurements": "This method missed its check: for six elements, differences between mean shifts were 0.32 V off, where 0.25 was allowed and predicting no change gives 0.44. That supports a large change's direction, and not its size. The other quantities are unchecked. Measured with Sc alone, in other stacks: −0.05 V for a whole film of its oxide, with fixed charge taken out (Adachi et al., ECS Transactions 11(4), 157, 2007). Measured with Sr alone, in other stacks: the most negative of five caps of unknown dose (Kirsch et al., Applied Physics Letters, 2008), whose shifts were 0.25 to 0.6 V in size (Sivasubramani et al., VLSI Symposium 2007).", "limits": "There is no silicon channel, gate metal or fixed charge, and the layer was put at the interface by hand. The potentials have no explicit long-range electrostatics. PET-MAD's energies favour large dipoles more than r²SCAN's do, so it probably exaggerates differences between layers. The slab's free faces can set its gap. The melt's height is fixed by an assumed volume for each oxide, which the added thickness mostly repeats.", "note": "This is one small glass. Its step scatters from glass to glass by 0.6 to 1.2 V, depending on the layer, so only the mean of many is a prediction. A state's shares are as the DFT code divides it among the atoms, and another division would give other shares.", "zero_of_the_shifts": "The blank only adds HfO₂ to HfO₂, which should shift nothing, yet its vacuum step lies 0.26 ± 0.05 V from that of the stack with no layer, for an unknown cause. So the zero of these shifts is unsure by about that much, and those from the blank were mostly more negative than the measured ones.", "threshold_shift_of_all_cells_V": {"mean": -0.955, "standard_error": 0.077, "cells": 127, "mean_from_the_stack_with_no_layer": -0.691}, "r2SCAN": {"vacuum_step_hafnia_less_silica_eV": -0.998, "slab_gap_eV": 3.911, "highest_filled_state_shares": {"O": 0.94, "Si": 0.01, "Hf": 0.01, "Sr": 0.03, "Sc": 0.02}, "lowest_empty_state_shares": {"O": 0.48, "Si": 0.0, "Hf": 0.52, "Sr": 0.0, "Sc": 0.0}, "threshold_shift_V": -0.552, "largest_force_left_eV_per_angstrom": 0.117, "dopants": {"Sc": {"effective_coordination_number": 4.11, "oxygen_bond_angstrom": 2.018, "share_of_its_oxygens_on_Si": 0.5, "share_of_its_oxygens_on_Hf": 0.38}, "Sr": {"effective_coordination_number": 4.59, "oxygen_bond_angstrom": 2.503, "share_of_its_oxygens_on_Si": 0.5, "share_of_its_oxygens_on_Hf": 0.54}}, "Si_O_Si_bridges": 44, "oxygens_on_one_Si": 9, "O_O_bonds": 0}, "structure_from_the_learned_potentials": {"cell_angstrom": [10.5, 10.5, 29.0], "elements": "O O Si O O O O O O O Si O O O Si Si O O Si Si O O Si Si O O Si O Si Si O Si Si Si Si Si O Si Si O Si O Si O O O O O Si O O O O O O Si O O O O O O O Si O O Si O O O O O Hf O O Hf O O O O O Hf Hf Hf O Hf O O O O Hf O O O Hf O O Hf Hf O O O O O O O Hf O O O Hf Hf Hf O O O O O O O O Hf O O O Hf Hf Hf O Hf O Hf O O Hf O O O O Hf Hf Hf O O Sr Sr O Sr O Sr O Sr O Sc O Sc O O O O Sr", "tags": "01011101001011010000100101111100011100000000010100001111011111011111100021121221221111222221221111221121121221112112212122112112122221121122122111111111111111111", "positions_angstrom": [[8.918, 8.432, 8.358], [3.504, 1.279, 11.785], [9.775, 1.052, 7.124], [7.925, 10.172, 9.953], [1.046, 9.324, 12.858], [5.828, 0.516, 11.17], [4.837, 8.443, 7.956], [8.741, 6.252, 12.428], [6.283, 1.078, 8.571], [0.777, 1.049, 6.536], [6.649, 0.266, 15.964], [5.702, 6.305, 5.527], [9.752, 8.694, 10.997], [4.929, 6.407, 9.905], [7.134, 6.383, 6.399], [0.401, 9.755, 11.488], [3.78, 4.45, 5.272], [2.109, 9.531, 5.412], [1.842, 8.138, 6.253], [5.511, 2.351, 7.926], [7.238, 7.98, 13.428], [2.535, 3.349, 7.226], [4.111, 5.93, 5.923], [7.968, 3.822, 10.35], [6.579, 3.515, 7.703], [4.342, 9.343, 12.451], [0.648, 0.919, 9.822], [2.258, 3.48, 12.238], [7.371, 7.047, 12.091], [8.551, 8.703, 9.916], [4.159, 5.885, 7.547], [8.142, 3.76, 7.425], [2.794, 3.078, 8.795], [3.704, 2.767, 12.484], [2.178, 4.79, 11.265], [9.868, 5.057, 12.416], [8.94, 2.442, 6.824], [2.239, 0.499, 6.11], [9.228, 8.556, 6.767], [8.087, 7.658, 5.998], [5.133, 6.892, 8.39], [8.111, 5.044, 6.4], [3.501, 2.99, 5.961], [4.367, 2.756, 8.995], [4.866, 2.257, 6.451], [1.284, 9.921, 10.063], [2.849, 6.98, 5.604], [6.683, 4.734, 10.552], [3.508, 9.333, 8.285], [3.264, 0.193, 7.391], [6.653, 6.576, 7.942], [2.259, 8.384, 7.822], [7.454, 7.706, 10.611], [0.756, 5.532, 11.591], [10.443, 0.879, 11.324], [4.294, 10.438, 11.27], [0.204, 7.961, 6.31], [2.383, 4.367, 9.705], [7.552, 2.248, 10.552], [4.855, 3.698, 11.729], [3.51, 2.861, 17.935], [4.161, 2.607, 14.014], [8.663, 4.085, 8.936], [6.908, 0.864, 10.032], [3.843, 9.841, 9.817], [9.074, 3.918, 11.534], [5.158, 5.326, 11.172], [1.801, 1.933, 9.361], [10.218, 4.588, 13.863], [9.102, 10.183, 6.515], [2.8, 1.732, 5.179], [9.939, 0.973, 8.744], [10.286, 8.107, 23.394], [4.807, 0.108, 20.133], [8.579, 5.373, 20.133], [6.786, 2.859, 23.397], [1.508, 5.359, 20.195], [1.539, 4.153, 23.768], [3.286, 1.384, 22.007], [4.616, 8.103, 19.07], [10.284, 9.359, 21.811], [3.286, 2.858, 23.395], [6.876, 3.871, 19.71], [1.484, 1.521, 18.058], [1.566, 1.894, 16.178], [10.392, 9.376, 19.695], [8.536, 1.714, 23.821], [3.286, 6.635, 22.009], [6.787, 6.634, 22.009], [8.534, 9.402, 23.769], [8.536, 5.522, 22.296], [8.703, 0.01, 20.062], [10.287, 6.637, 22.005], [1.535, 1.712, 23.819], [4.84, 1.455, 18.646], [7.113, 4.815, 17.968], [2.401, 8.232, 17.707], [10.311, 3.95, 19.681], [3.286, 8.108, 23.396], [5.036, 1.712, 23.82], [1.467, 0.145, 20.118], [10.437, 5.274, 18.067], [10.286, 1.385, 22.008], [4.965, 3.093, 19.948], [5.36, 0.962, 16.681], [5.037, 6.962, 23.821], [3.694, 7.2, 16.43], [6.785, 9.358, 21.812], [10.285, 4.109, 21.814], [1.541, 8.08, 20.114], [6.135, 7.611, 20.091], [8.67, 1.355, 18.515], [6.787, 8.107, 23.396], [3.054, 5.606, 18.066], [8.073, 0.725, 16.607], [5.032, 4.153, 23.769], [8.533, 4.154, 23.771], [6.721, 9.148, 15.91], [6.786, 1.385, 22.009], [3.144, 0.272, 18.078], [8.538, 6.962, 23.821], [5.036, 0.272, 22.296], [10.398, 0.065, 18.012], [1.619, 2.932, 19.616], [3.286, 4.108, 21.811], [3.259, 4.173, 19.531], [8.548, 6.23, 18.056], [1.535, 0.272, 22.293], [5.364, 5.686, 20.184], [5.036, 5.522, 22.296], [5.035, 9.402, 23.769], [8.535, 0.273, 22.296], [6.786, 4.107, 21.813], [2.387, 6.306, 15.357], [3.128, 9.343, 19.531], [1.534, 9.403, 23.767], [6.991, 4.299, 14.679], [5.401, 6.276, 15.932], [3.286, 9.357, 21.812], [10.286, 2.858, 23.397], [1.379, 6.741, 18.64], [1.535, 5.523, 22.296], [1.535, 6.962, 23.821], [8.628, 2.811, 20.028], [5.243, 3.861, 16.182], [0.924, 4.274, 15.757], [5.953, 6.223, 12.343], [6.885, 2.605, 13.094], [3.988, 8.678, 15.067], [3.269, 0.611, 15.178], [3.446, 5.738, 11.68], [2.604, 7.564, 13.179], [10.083, 7.834, 18.367], [5.708, 9.12, 14.037], [7.498, 7.758, 18.82], [7.111, 6.168, 14.913], [10.143, 2.646, 18.05], [6.367, 0.561, 14.358], [6.77, 2.111, 18.518], [8.601, 6.702, 16.149], [9.278, 9.034, 16.19]]}, "structure_after_r2SCAN": {"cell_angstrom": [10.5, 10.5, 29.0], "elements": "O O Si O O O O O O O Si O O O Si Si O O Si Si O O Si Si O O Si O Si Si O Si Si Si Si Si O Si Si O Si O Si O O O O O Si O O O O O O Si O O O O O O O Si O O Si O O O O O Hf O O Hf O O O O O Hf Hf Hf O Hf O O O O Hf O O O Hf O O Hf Hf O O O O O O O Hf O O O Hf Hf Hf O O O O O O O O Hf O O O Hf Hf Hf O Hf O Hf O O Hf O O O O Hf Hf Hf O O Sr Sr O Sr O Sr O Sr O Sc O Sc O O O O Sr", "tags": "01011101001011010000100101111100011100000000010100001111011111011111100021121221221111222221221111221121121221112112212122112112122221121122122111111111111111111", "positions_angstrom": [[8.918, 8.432, 8.358], [3.475, 1.27, 11.766], [9.775, 1.052, 7.124], [7.946, 10.208, 9.948], [0.986, 9.39, 12.888], [5.805, 0.514, 11.148], [4.837, 8.443, 7.956], [8.699, 6.301, 12.336], [6.283, 1.078, 8.571], [0.777, 1.049, 6.536], [6.431, 0.38, 15.78], [5.702, 6.305, 5.527], [9.723, 8.719, 11.011], [4.922, 6.422, 9.906], [7.134, 6.383, 6.399], [0.362, 9.795, 11.501], [3.78, 4.45, 5.272], [2.109, 9.531, 5.412], [1.842, 8.138, 6.253], [5.511, 2.351, 7.926], [7.224, 8.055, 13.359], [2.535, 3.349, 7.226], [4.111, 5.93, 5.923], [7.95, 3.835, 10.344], [6.579, 3.515, 7.703], [4.278, 9.299, 12.386], [0.64, 0.936, 9.831], [2.185, 3.478, 12.116], [7.337, 7.12, 12.035], [8.542, 8.731, 9.903], [4.159, 5.885, 7.547], [8.142, 3.76, 7.425], [2.794, 3.078, 8.795], [3.631, 2.784, 12.412], [2.152, 4.824, 11.2], [9.843, 5.125, 12.343], [8.94, 2.442, 6.824], [2.239, 0.499, 6.11], [9.228, 8.556, 6.767], [8.087, 7.658, 5.998], [5.133, 6.892, 8.39], [8.111, 5.044, 6.4], [3.501, 2.99, 5.961], [4.367, 2.756, 8.995], [4.866, 2.257, 6.451], [1.26, 9.933, 10.087], [2.849, 6.98, 5.604], [6.66, 4.734, 10.547], [3.508, 9.333, 8.285], [3.264, 0.193, 7.391], [6.653, 6.576, 7.942], [2.259, 8.384, 7.822], [7.406, 7.751, 10.548], [0.737, 5.591, 11.519], [10.421, 0.916, 11.324], [4.276, 10.431, 11.253], [0.204, 7.961, 6.31], [2.374, 4.407, 9.643], [7.542, 2.258, 10.545], [4.81, 3.703, 11.689], [3.257, 2.955, 17.69], [4.006, 2.663, 13.956], [8.663, 4.085, 8.936], [6.898, 0.871, 10.031], [3.815, 9.857, 9.8], [9.076, 3.948, 11.501], [5.14, 5.332, 11.165], [1.802, 1.942, 9.376], [10.161, 4.719, 13.81], [9.102, 10.183, 6.515], [2.8, 1.732, 5.179], [9.939, 0.973, 8.744], [10.087, 8.215, 23.117], [4.622, 0.159, 19.847], [8.396, 5.464, 19.868], [6.587, 2.967, 23.119], [1.292, 5.454, 19.934], [1.34, 4.26, 23.491], [3.087, 1.492, 21.73], [4.418, 8.174, 18.669], [10.085, 9.466, 21.533], [3.087, 2.965, 23.117], [6.675, 3.972, 19.438], [1.282, 1.584, 17.832], [1.351, 1.886, 15.944], [10.184, 9.474, 19.428], [8.337, 1.821, 23.544], [3.087, 6.742, 21.732], [6.588, 6.742, 21.731], [8.336, 9.51, 23.491], [8.337, 5.629, 22.019], [8.504, 0.116, 19.795], [10.088, 6.744, 21.728], [1.336, 1.819, 23.542], [4.63, 1.563, 18.394], [6.913, 4.923, 17.71], [2.153, 8.328, 17.434], [10.112, 4.045, 19.42], [3.087, 8.216, 23.119], [4.837, 1.819, 23.543], [1.276, 0.236, 19.824], [10.241, 5.369, 17.81], [10.086, 1.493, 21.731], [4.757, 3.196, 19.684], [5.148, 1.133, 16.427], [4.838, 7.069, 23.543], [3.614, 7.252, 16.337], [6.586, 9.465, 21.535], [10.086, 4.216, 21.537], [1.348, 8.176, 19.856], [5.887, 7.758, 19.831], [8.476, 1.466, 18.251], [6.588, 8.214, 23.118], [2.895, 5.724, 17.88], [7.876, 0.878, 16.331], [4.833, 4.26, 23.492], [8.334, 4.262, 23.493], [6.486, 9.266, 15.896], [6.587, 1.492, 21.732], [2.962, 0.352, 17.802], [8.339, 7.069, 23.544], [4.837, 0.379, 22.018], [10.177, 0.146, 17.747], [1.408, 3.013, 19.392], [3.087, 4.216, 21.534], [3.041, 4.262, 19.296], [8.352, 6.329, 17.825], [1.336, 0.38, 22.016], [5.163, 5.815, 19.921], [4.837, 5.63, 22.019], [4.836, 9.51, 23.492], [8.336, 0.381, 22.018], [6.587, 4.214, 21.536], [2.397, 6.251, 15.234], [2.931, 9.418, 19.229], [1.335, 9.51, 23.49], [6.846, 4.218, 14.562], [5.32, 6.427, 15.612], [3.087, 9.464, 21.534], [10.087, 2.966, 23.119], [1.161, 6.846, 18.389], [1.336, 5.63, 22.019], [1.336, 7.069, 23.544], [8.431, 2.911, 19.76], [4.93, 3.972, 15.907], [0.855, 4.286, 15.67], [5.95, 6.245, 12.33], [6.833, 2.531, 13.032], [3.78, 8.725, 14.971], [3.022, 0.597, 14.938], [3.427, 5.74, 11.661], [2.504, 7.547, 13.126], [9.86, 7.923, 18.137], [5.565, 9.02, 14.038], [7.3, 7.847, 18.634], [7.043, 6.09, 14.682], [9.966, 2.74, 17.789], [6.178, 0.502, 14.158], [6.566, 2.188, 18.302], [8.436, 6.795, 15.925], [9.053, 9.125, 15.91]]}, "run_times": ["melt and quench of 2 cells with the learned potential PET-MAD, 64 runs (161 atoms): 1,983 to 5,101 s each on 4 vCPUs (AMD EPYC, Intel Xeon).", "r²SCAN relaxation, 127 runs (161 atoms): 94 to 748 s each on 16 vCPUs (AMD EPYC, Intel Xeon).", "HSE06 single point, 4 runs (161 atoms): 388 to 964 s each on 16 vCPUs (AMD EPYC, Intel Xeon)."]}